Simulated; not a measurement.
{"formula": "SrNiPuS3", "space_group": "Cmcm", "property": "orbital make-up of the electronic states", "method": {"name": "r²SCAN, with Löwdin's projections of the states", "program": "our DFT code", "known_error": "In our tests on 61 crystals, our DFT code and VASP agreed within 0.05 eV on a centre and 1 point on a share nine times in ten, but another choice of orbitals often changes a share by 10 to 60% of itself, and typically moves a centre by 0.1 eV, or by 0.3 for an early metal's d and 0.7 for a metal's p."}, "notes": ["Our DFT code projects the states on free atoms' orbitals, made orthogonal by Löwdin's method, and our own script averages over energy, so counts and shares are approximate.", "A shell's centre is the mean energy of the middle 80% of its filled states, over all its element's atoms, and its marks are the means around their 10% and 90% points. Its count includes its share of the bonds, so a formally empty shell has one too.", "Energies are from the Fermi level, and states are counted down to −12 eV, or −17 for Pu 6d and S 3p. A shell may have gaps between its marks, so its centre is a mean and needn't be a level. Weight in a distant band can pull a mark far out, and the centre too.", "In reality the 5f states of Pu are much changed by spin–orbit coupling and by correlation, which are left out, so their figures are only a rough guide.", "Densities of states are of both spins, and are converged to about 5%, except beside narrow peaks and in dips. Those at the Fermi level are averaged over about 0.1 eV, so beside a steep edge they take in its tail.", "The rest of the states lies in shells that aren't named, such as most elements' outer s, or in no orbital, as between the atoms. Most metals' empty p shells aren't projected on, so their neighbours' counts and shares take in part of that weight.", "The empty d shell of Sr is projected on for the shares, and not for the counts.", "The d shells of Sr and Pu are wide enough to take in part of the neighbours' states, so their weight in the filled states and at the Fermi level can be too high.", "The remaining notes are on the crystal's structure and ground state.", "A partly filled 5f shell has several states in r²SCAN, and a calculation can end in one that is up to 0.1 eV per atom above the lowest, with another gap and another ranking of the magnetic orders. In our tests, r²SCAN's volumes for metals with moments on plutonium ran from 6% too small to 10% too large.", "The ground state's moments on plutonium are the spins alone, without the orbital moments that spin–orbit coupling brings. The real moments on plutonium, and their order, may be quite different, and in many such metals they vanish.", "DFT can miss strong correlation in the 5f bands of plutonium, so the real states at the Fermi level may be quite different.", "Without a U, r²SCAN can turn an insulating sulfide or selenide with moments into a metal, as r²SCAN did GaV₄S₈ in our tests, though most such metals had no gap in HSE06 either.", "r²SCAN can give a metal moments that are too large, or that the real one lacks, and can choose the wrong order."], "caution": "The crystal's structure or ground state is in some doubt; see the notes after the results.", "values": {"filled_shells": {"Ni 3d": {"electrons_per_atom": 8.8, "centre_eV": -1.74, "lower_mark_eV": -4.1, "upper_mark_eV": -0.6}, "Pu 6d": {"electrons_per_atom": 2.4, "centre_eV": null, "lower_mark_eV": null, "upper_mark_eV": -1.2}, "Pu 5f": {"electrons_per_atom": 5.3, "centre_eV": -1.42, "lower_mark_eV": -2.9, "upper_mark_eV": -0.6}, "S 3p": {"electrons_per_atom": 4.8, "centre_eV": -3.9, "lower_mark_eV": -5.3, "upper_mark_eV": -1.9}}, "states_at_the_fermi_level_per_eV_per_atom": 0.51, "mean_states_per_eV_per_atom_in_ranges_from_the_fermi_level": {"−1.5 to 0 eV": 1.08, "−0.3 to 0 eV": 0.37, "0 to 0.3 eV": 0.66, "0 to 1.5 eV": 0.36}, "shares_at_the_fermi_level_percent": {"Pu 5f": 60, "Ni 3d": 26, "S 3p": 7, "Pu 6d": 2, "Sr 4d": 2, "the rest": 2}, "states_at_the_fermi_level_per_eV_per_atom_of_its_element": {"Sr 4d": 0.046, "Ni 3d": 0.8, "Pu 6d": 0.074, "Pu 5f": 1.84, "S 3p": 0.075}}, "structure": {"cell": {"a": 3.9, "b": 13.014, "c": 10.184}, "sites": [["Sr", "4c", 0, 0.2555, 0.25], ["Ni", "4c", 0, 0.5261, 0.25], ["Pu", "4a", 0, 0, 0], ["S", "4c", 0, 0.9288, 0.25], ["S", "8f", 0, 0.3628, 0.5766]], "relaxed_in": "r²SCAN", "starting_structure": "a calculated one from the Alexandria database"}, "ground_state": {"method": "r²SCAN", "program": "our DFT code", "energy_above_hull_meV_per_atom": 20, "magnetic_order": "ferrimagnetic", "kind_of_order_is_decided_in_this_method": false}, "notes_on_the_results": {"notes": ["Part of Pu 6d lies far down, among the s bands, which pull its lower mark down to −13.5 eV, and can pull its centre too, which comes out at −5.39 eV, so neither is given as a value.", "Within 1.5 eV of the Fermi level the density of states, per eV and atom and averaged over about 0.1 eV, is highest (2.14) at −1.40 eV. It stays above half of that from −1.93 to −0.93 eV, which reaches beyond those 1.5 eV. Within 1.5 eV of the Fermi level it is lowest (0.044) at +1.05 eV.", "The remaining notes are on the crystal's structure and ground state.", "The magnetic order is undecided, since the lowest states are too close to rank with confidence."]}, "run_times": {"this_property": ["Our DFT code, r²SCAN single point with density of states, 2 runs (12 atoms, 400 k-points, 2,268-point k-mesh for the density of states, spin-polarised): 3.4 to 4.9 min each on 16 vCPUs (Intel Xeon).", "Of these, the runs added for the analysis of the shells (methods run: r²SCAN) used 54 vCPU-minutes.", "Of these, the runs added for the analysis of the Fermi level (methods run: r²SCAN) used 79 vCPU-minutes.", "A calculation may also rest on runs that weren't added for it."]}}